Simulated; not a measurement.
{"formula": "HfZrZn2", "space_group": "P4/mmm", "property": "plasma frequency and Fermi velocity", "method": {"name": "r²SCAN", "program": "The DFT code and BoltzTraP2 26.3.1", "known_error": "In our tests on 28 metals, its plasma frequencies missed the measured ones by 13% in the median and were mostly too high, most of all in the magnets Fe and FeSn, at 1.7 and 2.6 times the measured."}, "notes": ["BoltzTraP2 interpolated the bands from 4500 irreducible k-points. The sums over the Fermi surface are at 300 K, without spin–orbit coupling. The plasma frequency is Drude's, unscreened. All electrons are taken to have one mean free path λ, which isn't calculated. Correlations that make electrons heavier are left out."], "values": {"plasma_frequency_eV": 2.29, "rms_fermi_velocity_1e5_m_per_s": 4.33, "resistivity_times_mean_free_path_1e-16_ohm_m2": 41.7, "lowest_plasma_frequency_eV": 2.27, "highest_plasma_frequency_eV": 2.35, "resistivity_times_mean_free_path_along_best_axis_1e-16_ohm_m2": 40.1, "resistivity_times_mean_free_path_along_worst_axis_1e-16_ohm_m2": 42.5}, "structure": {"cell": {"a": 4.668, "c": 3.302}, "sites": [["Hf", "1a", 0, 0, 0], ["Zr", "1c", 0.5, 0.5, 0], ["Zn", "2e", 0, 0.5, 0.5]], "relaxed_in": "r²SCAN", "starting_structure": "a calculated one from the Alexandria database"}, "ground_state": {"method": "r²SCAN", "program": "dft", "energy_above_hull_meV_per_atom": 19, "magnetic_order": "none"}, "notes_on_the_results": {"notes": ["The plasma frequency is 2.27 eV in the ab plane and 2.35 along c, with a root mean square of 2.29. On their own k-mesh, these sums have 0.19 states per eV and atom at the Fermi level.", "The resistivity times λ is 42.5 × 10⁻¹⁶ Ω m² in the ab plane and 40.1 along c, with a harmonic mean of 41.7."]}, "run_times": {"this_property": ["r²SCAN single point with band energies, 7 runs (4 atoms, 588 k-points): from 11 s (bands at 110 k-points) to 31 s (bands at 320 k-points) on 4 vCPUs (Intel Xeon), summing to 2.4 min.", "r²SCAN single point with band energies, 3 runs (4 atoms, 588 k-points): from 15 s (bands at 1,680 k-points) to 22 s (bands at 2,250 k-points) on 16 vCPUs (Intel Xeon), summing to 53 s.", "BoltzTraP2, band interpolation and Boltzmann transport, 4 runs (4 atoms, 4 bands): from 3 s (270 irreducible k-points) to 25 s (1,680 irreducible k-points) on 4 vCPUs (AMD EPYC), summing to 38 s.", "BoltzTraP2, band interpolation and Boltzmann transport (4 atoms, 4 bands, 4,500 irreducible k-points): 89 s on 32 vCPUs (Intel Xeon).", "Together these used 74 vCPU-minutes."]}}